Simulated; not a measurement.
{"formula": "Zr3Ti2Cu3", "space_group": "Immm", "property": "magnetic ground state among collinear orders", "method": {"name": "r²SCAN", "program": "dft", "known_error": "On metals with no moment on V to Ni or in an f shell in our tests, it told rightly whether a magnet has a net moment or is an antiferromagnet in 4 of 7, gave moments to 7 of 18 that have no magnetic order, and made weak magnets' moments several times too large. Its competing phases and elements may have used any of our builds. Put on one zero, their energies agreed within 0.13 meV per atom in nine of ten, but about one magnetic run in fifty ended in another state."}, "notes": ["The moments are spins alone, and a site's is that within a sphere whose radius is about 0.4 of its atom's shortest bond.", "A label such as Zr1 counts that element's sites, in the structure's order.", "r²SCAN can give a metal moments that are too large, or that the real one lacks, and can choose the wrong order."], "caution": "Some of these results are doubtful; see the notes after them.", "structure": {"cell": {"a": 3.23, "b": 4.552, "c": 18.857}, "sites": [["Zr", "2a", 0, 0, 0], ["Zr", "4j", 0.5, 0, 0.3768], ["Ti", "4i", 0, 0, 0.2413], ["Cu", "2c", 0.5, 0.5, 0], ["Cu", "4j", 0.5, 0, 0.1318]], "relaxed_in": "r²SCAN", "starting_structure": "a calculated one from the Alexandria database"}, "values": {"magnetic_order": "ferrimagnetic", "kind_of_order_is_decided_in_this_method": true, "net_moment_μB_per_formula_unit": 0.46, "magnetisation_T": 0.039, "site_moments_μB": {"Zr1": 0.46, "Zr2": 0.2, "Ti": -0.46, "Cu1": 0.09, "Cu2": 0.05}, "spin_polarisation_at_fermi_level_percent": -21, "list_of_orders": [{"order": "the ground state's order (spins opposed in none of the Ti–Ti pairs at 2.81 Å, all of the Ti–Zr2 pairs at 3.02 Å, all of the Ti–Zr1 pairs at 4.55 Å and none of the Zr1–Zr1 pairs at 4.55 Å)", "energy_meV_per_magnetic_atom": 0}, {"order": "parallel spins (0.6 μB on only 1/3 of the Zr)", "energy_meV_per_magnetic_atom": 7.7}, {"order": "spins opposed in half of the Ti–Ti pairs at 2.81 Å, none of the Ti–Zr1 pairs at 4.55 Å and none of the Zr1–Zr1 pairs at 4.55 Å (0.3 μB on only 1/3 of the Zr)", "energy_meV_per_magnetic_atom": 17.8}]}, "ground_state": {"method": "r²SCAN", "program": "dft", "energy_above_hull_meV_per_atom": 65}, "notes_on_the_results": {"notes": ["By their coarse meshes of k-points, the list's energies can be several meV off.", "The polarisation is averaged over about 0.1 eV, and is negative since it favours the minority spin.", "Spins are parallel out to 3.23 Å, and opposed in all of the Ti–Zr1 pairs at 4.55 Å and in none of the Ti–Ti pairs at 4.55 Å. That leaves out the Zr atoms with smaller moments.", "This is the lowest state found from 26 collinear starts. The list's distances and energies, per magnetic atom, are from rougher runs with fewer k-points, on the structure relaxed from parallel spins. With the two compared states relaxed and with the full k-points, this state lies 5.7 meV per magnetic atom below parallel spins. The list leaves out further states, from +19.7 up. The atoms that count as magnetic here are 1/3 of the Zr and all of the Ti."]}}